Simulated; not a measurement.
{"formula": "Cd4MnTe4Se", "space_group": "I-4", "property": "band gap", "method": {"name": "HSE06, without phonons or spin–orbit coupling, but for the values that name the coupling", "program": "dft", "known_error": "In our tests on eight chalcogenides of divalent manganese, HSE06 missed the measured gap by 0.3 eV on average, and was about 1 eV too narrow in the one oxide."}, "notes": ["Whether the gap is direct is judged in the zone of the magnetic cell, which is twice as large as the crystal's primitive cell and folds its bands.", "That is with the moments along c, and is only an estimate, since a magnet's band edges may be other states in the two methods.", "The remaining notes are on the crystal's structure and ground state.", "r²SCAN+rVV10 can choose the wrong magnetic order, or give one to a crystal that really has none."], "caution": "The crystal's structure or ground state is in some doubt; see the notes after the results.", "values": {"band_gap_eV": 1.85, "gap_type": "direct", "least_direct_gap_eV": 1.85, "band_gap_with_spin_orbit_eV": 1.66}, "structure": {"cell": {"a": 10.093, "c": 6.394}, "sites": [["Cd", "8g", 0.096, 0.3057, 0.4856], ["Mn", "2a", 0, 0, 0], ["Te", "8g", 0.0968, 0.8014, 0.758], ["Se", "2c", 0, 0.5, 0.25]], "relaxed_in": "r²SCAN+rVV10", "starting_structure": "a calculated one, made by putting other elements into a structure from the Materials Project or the Crystallography Open Database and relaxing it with the learned potential PET-OMat"}, "ground_state": {"method": "r²SCAN+rVV10", "program": "dft", "energy_above_hull_meV_per_atom": 41, "band_gap_eV": 1.39, "band_gap_with_spin_orbit_eV": 1.2, "magnetic_order": "antiferromagnetic"}, "notes_on_the_results": {"notes": ["The gap with spin–orbit coupling is HSE06's, less the 0.19 eV that the coupling takes from the gap in r²SCAN+rVV10 on this structure.", "The remaining notes are on the crystal's structure and ground state.", "The ground state's band edges weren't searched for again with spin–orbit coupling, so its gap with that may be too wide."]}, "run_times": {"this_property": ["HSE06 single point with band energies (20 atoms, 12 k-points, bands at 2 k-points, spin-polarised): 61 s on 32 vCPUs (Intel Xeon).", "PBEsol+U single point (20 atoms, 4 k-points, spin-polarised): 7 s on 4 vCPUs (AMD EPYC 9R45).", "HSE06 single point (20 atoms, 12 k-points, spin-polarised): 61 s on 32 vCPUs (Intel Xeon).", "Together these used 66 vCPU-minutes."]}}